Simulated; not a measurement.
{"formula": "C16H12Cl2N4Zn", "space_group": "P-1", "property": "orbital make-up of the electronic states", "method": {"name": "r²SCAN+rVV10, with Löwdin's projections of the states", "program": "our DFT code", "known_error": "In our tests on 61 crystals, our DFT code and VASP agreed within 0.05 eV on a centre and 1 point on a share nine times in ten, but another choice of orbitals often changes a share by 10 to 60% of itself, and typically moves a centre by 0.1 eV, or by 0.3 for an early metal's d and 0.7 for a metal's p."}, "notes": ["Our DFT code projects the states on free atoms' orbitals, made orthogonal by Löwdin's method, and our own script averages over energy, so counts and shares are approximate.", "A shell's centre is the mean energy of the middle 80% of its filled states, over all its element's atoms, and its marks are the means around their 10% and 90% points. Its count includes its share of the bonds, so a formally empty shell has one too.", "What a shell has below the lowest energy that is counted, as in the 2s bands of N, O and F, is left out, so its count can be short.", "In our tests against measurement (in arXiv:1505.05245 and arXiv:2007.11150), r²SCAN put the d states of Zn and Cd 1.6 to 3.2 eV too high.", "Energies are from the valence-band top, and states are counted down to −12 eV, or −17 for Zn 3d. A shell may have gaps between its marks, so its centre is a mean and needn't be a level. Weight in a distant band can pull a mark far out, and the centre too.", "The shares of the highest filled and the lowest empty state are means over any states that are degenerate with them. Those within 0.3 eV can differ, since a flatter band nearby can outweigh that state.", "The rest of the states lies in shells that aren't named, such as most elements' outer s, or in no orbital, as between the atoms. Most metals' empty p shells aren't projected on, so their neighbours' counts and shares take in part of that weight.", "The remaining notes are on the crystal's structure and ground state.", "In a crystal of molecules, the gap in r²SCAN+rVV10 was typically 35 to 45% narrower than by G₀W₀ in our tests."], "values": {"filled_shells": {"Zn 3d": {"electrons_per_atom": 10.0, "centre_eV": -5.11, "lower_mark_eV": -5.6, "upper_mark_eV": -3.5}, "C 2p": {"electrons_per_atom": 2.8, "centre_eV": -4.86, "lower_mark_eV": -9.8, "upper_mark_eV": -0.7}, "N 2p": {"electrons_per_atom": 3.6, "centre_eV": -4.32, "lower_mark_eV": -9.6, "upper_mark_eV": -0.6}, "H 1s": {"electrons_per_atom": 0.7, "centre_eV": -5.6, "lower_mark_eV": -9.8, "upper_mark_eV": -3.0}, "Cl 3p": {"electrons_per_atom": 5.7, "centre_eV": -1.14, "lower_mark_eV": -3.0, "upper_mark_eV": -0.5}}, "shares_within_0.3_eV_of_the_valence_band_top_percent": {"C 2p": 86, "N 2p": 8, "Cl 3p": 5, "the rest": 1}, "shares_within_0.3_eV_of_the_conduction_band_bottom_percent": {"C 2p": 51, "N 2p": 45, "the rest": 3}, "shares_of_the_highest_filled_state_percent": {"C 2p": 89, "N 2p": 7, "Cl 3p": 4, "the rest": 1}, "shares_of_the_lowest_empty_state_percent": {"C 2p": 52, "N 2p": 45, "the rest": 3}}, "structure": {"cell": {"a": 7.854, "b": 8.758, "c": 11.67, "alpha": 83.31, "beta": 87.29, "gamma": 72.96}, "sites": [["Zn", "2i", 0.1464, 0.3361, 0.2448], ["C", "2i", 0.2042, 0.1577, 0.4721], ["C", "2i", 0.2337, 0.4741, 0.0189], ["C", "2i", 0.231, 0.9867, 0.9825], ["C", "2i", 0.2783, 0.096, 0.5813], ["C", "2i", 0.2642, 0.6633, 0.5023], ["C", "2i", 0.3239, 0.4926, 0.9133], ["C", "2i", 0.2951, 0.8526, 0.0591], ["C", "2i", 0.3258, 0.0122, 0.88], ["C", "2i", 0.341, 0.595, 0.6102], ["C", "2i", 0.3408, 0.7585, 0.4282], ["C", "2i", 0.4261, 0.2795, 0.4299], ["C", "2i", 0.4488, 0.2362, 0.0701], ["C", "2i", 0.4829, 0.9023, 0.8533], ["C", "2i", 0.4583, 0.7395, 0.0355], ["C", "2i", 0.5015, 0.2122, 0.5401], ["C", "2i", 0.4931, 0.6231, 0.6441], ["N", "2i", 0.2762, 0.2475, 0.398], ["N", "2i", 0.2943, 0.3488, 0.0957], ["N", "2i", 0.4245, 0.1206, 0.6145], ["N", "2i", 0.4755, 0.3902, 0.8867], ["H", "2i", 0.0872, 0.1312, 0.4441], ["H", "2i", 0.1139, 0.5651, 0.0417], ["H", "2i", 0.1076, 0.0753, 0.0021], ["H", "2i", 0.1464, 0.6362, 0.4763], ["H", "2i", 0.2151, 0.0227, 0.6404], ["H", "2i", 0.2679, 0.5975, 0.8526], ["H", "2i", 0.2247, 0.8318, 0.1388], ["H", "2i", 0.2745, 0.1207, 0.8219], ["H", "2i", 0.2796, 0.5174, 0.6658], ["H", "2i", 0.2859, 0.8101, 0.3441], ["H", "2i", 0.446, 0.4342, 0.2743], ["H", "2i", 0.4448, 0.0757, 0.2253], ["Cl", "2i", -0.0022, 0.5927, 0.2619], ["Cl", "2i", -0.0021, 0.1588, 0.2266]], "relaxed_in": "r²SCAN+rVV10", "starting_structure": "a measured one from the Crystallography Open Database"}, "ground_state": {"method": "r²SCAN+rVV10", "program": "our DFT code", "energy_above_hull_meV_per_atom": 232, "magnetic_order": "none"}, "notes_on_the_results": {"notes": ["The remaining notes are on the crystal's structure and ground state.", "Its volume ends 6% smaller than in the measured structure from which it began. The calculation leaves out thermal and zero-point expansion."]}, "run_times": {"this_property": ["Our DFT code, r²SCAN+rVV10 single point with density of states (70 atoms, 36 k-points, 280-point k-mesh for the density of states): 6.5 min on 16 vCPUs (Intel Xeon)."]}}